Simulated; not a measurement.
{"formula": "Ni0.75Zn0.25O", "space_group": "Fm-3m", "property": "random alloy", "of": {"alloy": "Ni1-xZnxO", "x": 0.25}, "method": {"name": "r²SCAN+U (U = 2.4 eV on Ni) on a special quasirandom cell of 64 atoms, at 0 K and without the entropy of mixing; the gap is HSE06's without spin–orbit coupling, from that cell's highest filled level to its lowest empty one", "program": "The DFT code, and icet 4.0 for the arrangement", "known_error": "In our tests on 44 magnetic insulators of 3d metals, HSE06 missed the measured gap, mostly an edge of absorption, by 0.7 eV on average, and was usually too wide."}, "notes": ["The gap is that of one small arrangement, whose outermost levels may lie on a few atoms, so it can differ in a larger cell.", "The cell's spins were started in the antiferromagnetic order that was found for NiO. No other start was tried, so a lower state may exist, and a real alloy's spins may be disordered. The mixing energy is taken from each end member's own lowest state, which for ZnO has no moments.", "r²SCAN+U can choose the wrong magnetic order for an end member, or give one to a crystal that really has none.", "The distances are means over each shared site's 6 nearest atoms.", "The formation energy is relative to Ni's fitted energy, hcp Zn and O₂'s fitted energy.", "Our list of phases has no other structure of this formula, so none was compared."], "values": {"band_gap_eV": 3.49, "mixing_energy_meV_per_atom": 4.7, "interaction_parameter_eV_per_shared_site": 0.05, "formation_energy_eV_per_atom": -1.322, "net_spin_moment_μB_per_atom": 0.0, "mean_sizes_of_spin_moments_in_atomic_spheres_μB": {"Ni": 1.67}, "density_g_per_cm3": 6.82, "volume_Å3_per_atom": 9.29, "volume_above_vegards_law_percent": 0.1, "mean_nearest_neighbour_distances_Å": {"Ni–O": 2.1, "Zn–O": 2.12}}, "structure": {"cell": {"a": 4.205}, "sites": [[{"Ni": 0.75, "Zn": 0.25}, "4a", 0, 0, 0], ["O", "4b", 0.5, 0.5, 0.5]], "relaxed_in": "r²SCAN+U", "starting_structure": "one between the relaxed NiO and ZnO, both begun in the structure of NiO, which is a measured one from the Crystallography Open Database"}, "ground_state": {"method": "r²SCAN+U", "program": "dft", "energy_above_hull_meV_per_atom": 30}, "notes_on_the_results": {"notes": ["Among measured and predicted phases the hull is of NiO (Fm-3m) and ZnO (P6_3mc), and lies 25 meV per atom below the end members in this structure, from which the mixing energy is taken.", "The search for the arrangement kept half of the Zn atoms on the sites of each direction of spin, as a random alloy has them on average.", "The structure is the supercell's average, in NiO's symmetry, and the atoms lie up to 0.03 Å from its sites. A learned potential took the relaxation's first steps, and DFT finished it."]}, "run_times": {"this_property": ["r²SCAN+U single point, 10 runs: from 2 s (2 atoms, 8×8×8 k-mesh, light settings) to 7 s (4 atoms, 1,323 k-points, spin-polarised) on 4 vCPUs (Intel Xeon), summing to 35 s.", "r²SCAN+U single point (64 atoms, 96 k-points, spin-polarised): 13 min on 16 vCPUs (Intel Xeon).", "r²SCAN+U relaxation, 2 runs (spin-polarised, 5 steps): 7 s (4 atoms, 256 k-points) and 10 s (2 atoms, 8×8×8 k-mesh) on 4 vCPUs (Intel Xeon).", "r²SCAN+U relaxation (64 atoms, 3×3×3 k-mesh, spin-polarised, 5 steps): 5.5 min on 16 vCPUs (Intel Xeon).", "r²SCAN+U single point with band energies, 2 runs (4 atoms, 1,323 k-points, spin-polarised): 10 s (bands at 35 k-points) and 11 s (bands at 156 k-points) on 4 vCPUs (Intel Xeon).", "r²SCAN+U single point with band energies, 2 runs (64 atoms, 96 k-points, spin-polarised): 11 min (bands at 7 k-points) and 16 min (bands at 96 k-points) on 16 vCPUs (Intel Xeon).", "The learned potential PET-MAD, first guess at the structure, which DFT may not use (2 atoms): 11 s on 4 vCPUs (AMD EPYC).", "r²SCAN single point, 2 runs (2 atoms): 4 s (432 k-points, spin-polarised) and 5 s (12×12×12 k-mesh) on 4 vCPUs (AMD EPYC).", "r²SCAN relaxation (2 atoms, 432 k-points, 5 steps): 5 s on 4 vCPUs (AMD EPYC).", "r²SCAN single point with band energies, 2 runs (2 atoms, 12×12×12 k-mesh): 4 s (bands at 5 k-points) and 5 s (bands at 108 k-points) on 4 vCPUs (AMD EPYC).", "The learned potential PET-OMat, relaxations of the shaken end members, with the choice of their supercell (64 atoms): 20 s on 4 vCPUs (Intel Xeon).", "icet and the learned potential PET-OMat, search for a special quasirandom structure, and its relaxation to start DFT from, 2 runs (64 atoms): 19 s to 1.9 min each on 4 vCPUs.", "HSE06 single point (64 atoms, 8 k-points, spin-polarised): 5.4 min on 16 vCPUs (Intel Xeon).", "Together these used 14 vCPU-hours.", "Its runs, timed or not, include those on its pure end members."]}}